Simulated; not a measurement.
{"material": "Fd-3m YNi₂(100) on Pnma Co₂Si(100)", "family": "joints between two conductors", "design": {"substrate": "Co2Si", "film": "YNi2", "fit": 1}, "method": "One abrupt interface between two stoichiometric slabs in vacuum, at 0 K, with the film strained to the substrate. Indices are on the axes of each space group's standard setting. Each crystal was relaxed beforehand in r²SCAN+rVV10 in VASP. The learned potential PET-MAD ranked its faces and endings, and with D3 chose the arrangement, and but for magnetic metals and some other magnets set the film's thinning and inner displacements and each slab's far face, which DFT holds as they are. r²SCAN+rVV10 in our DFT code (PAW, 480 eV, dipole correction) relaxed up to 6 Å on each side of the interface, and the same atoms of each slab alone, for up to three pairs of endings. The values are those of the pair with the highest work of separation less the cost of its two cuts, which is the potential's less what the bare slabs gain in DFT.", "check_against_measurements": {"summary": "The works were compared with published values for 30 pairs. The 6 pairs of solid elements, whose values rest on estimated surface energies, were 0.27 J/m² off (root mean square), but the 24 of a metal on a carbide, nitride or boride, mostly measured as liquid drops and then raised by 28% (the median by which the solid metals' calculated surface energies exceed their liquids' measured surface tensions), were 1.3 J/m² too high on average, and their differences hardly beat predicting none (1.15 against 1.26 J/m²). The work functions of 41 faces, nearly all of elements, were 0.31 eV off, and 0.11 eV too low on average. Works between other compounds, and the distance, are unchecked. About a fifth of the library was added after this comparison: most of its magnets, ordered alloys and semimetals, every crystal of over 24 atoms, and those with Pr, Nd or a noble gas.", "properties": {"work of separation": {"bar": "missed, with an error in a change of 1.18 J/m², against a bar of 0.45 and 1.44 for predicting no change", "least_change_taken_as_resolved": "1.45 J/m²"}, "contact potential": {"bar": "missed, with an error in a change of 0.41 eV, against a bar of 0.30 and 0.82 for predicting no change", "least_change_taken_as_resolved": "0.45 eV"}}}, "warnings": ["Co₂Si is taken to have no magnetic order, and so has no spin here, whether or not r²SCAN would give it a moment.", "Nothing tests how far the two crystals would react in time, or whether this interface could be grown. Other faces, endings or oxygen contents can give very different values."], "caution": "Some of these results are doubtful; see the notes after them.", "substrate": {"formula": "Co2Si", "space_group": "Pnma", "lattice_lengths_A": [4.798, 3.659, 6.982], "face": "(100)", "cells_in_the_ending": 1, "outer_planes_before_relaxing": "Co, Co at 0.4 Å, CoSi at 1.1 Å, CoSi at 1.7 Å", "on_the_relaxed_bare_face": "each element's outermost atom lies at a depth of 0.0 Å for Co and 0.8 Å for Si", "bare_work_function_eV": 4.06}, "film": {"formula": "YNi2", "space_group": "Fd-3m", "lattice_lengths_A": [7.101, 7.101, 7.101], "face": "(100)", "cells_in_the_ending": 1, "outer_planes_before_relaxing": "Y, Ni₂ at 0.9 Å, Y at 1.8 Å, Ni₂ at 2.7 Å", "on_the_relaxed_bare_face": "each element's outermost atom lies at a depth of 0.0 Å for Y and 2.0 Å for Ni", "note": "The lattice lengths are the unstrained crystal's, and the bare levels the strained film's.", "bare_work_function_eV": 2.69}, "fit": "2 cells of YNi₂(100) on 2 of Co₂Si(100), with [010] along [001], in 51.1 Å² and 102 atoms; the film is strained by +3.1% and −1.7% in the plane and −0.4% along its normal", "values": {"work_of_separation_J_per_m2": 3.99, "shortest_distance_across_A": 2.24, "contact_potential_eV": -1.37}, "standard_errors": {"work_of_separation_J_per_m2": 0.05, "contact_potential_eV": 0.63, "shortest_distance_across_A": 0.01}, "definitions": {"work_of_separation_J_per_m2": "The energy to part the interface into two relaxed slabs, with the film still strained.", "shortest_distance_across_A": "The shortest distance between an atom of the substrate and one of the film.", "contact_potential_eV": "The film's work function less the substrate's, on the bare faces that join.", "standard_errors": "Rough allowances for tied endings, a field in a slab, charge in r²SCAN's bands or a semimetal's gap on the k-mesh. They aren't statistical, and leave out the method's own error."}, "search": ["the learned potential PET-MAD, with D3's dispersion, relaxed 48 placings of 6 pairs of endings, and has a work of separation of 4.41 J/m² for this one", "Co₂Si ends, before relaxing and in one cell of its face, in Co, Co at 0.4 Å, CoSi at 1.1 Å, CoSi at 1.7 Å", "YNi₂ ends, before relaxing and in one cell of its face, in Y, Ni₂ at 0.9 Å, Y at 1.8 Å, Ni₂ at 2.7 Å"], "other_endings": ["in the same DFT with YNi₂ ending in Ni₂, Y at 0.9 Å, Ni₂ at 1.8 Å, Y at 2.7 Å, which ranks 0.16 J/m² behind: contact potential −0.10 eV and work of separation 4.09 J/m², with a bare work function of 3.96 eV for YNi₂ and Ni–Si nearest across (its joined cell's furthest atom, of Ni, moved 1.96 Å; less sure, for a rearranged joined cell)", "in the same DFT with Co₂Si ending in Co, CoSi at 0.7 Å, CoSi at 1.3 Å, Co at 2.0 Å and YNi₂ ending in Ni₂, Y at 0.9 Å, Ni₂ at 1.8 Å, Y at 2.7 Å, which ranks 0.35 J/m² behind: contact potential −0.44 eV and work of separation 3.77 J/m², with a bare work function of 4.40 eV for Co₂Si, a bare work function of 3.96 eV for YNi₂ and Ni–Co nearest across (its joined cell's furthest atom, of Y, moved 0.62 Å)", "another pair of endings ties with the first, in this ranking or in the potential's alone, so its values could have come first"], "bonding": "shortest distance across 2.24 Å (Ni–Co, the film's atom first); contacts within 1.17 times their covalent radii and 0.7 Å of both atoms' shortest: Ni–Co 15.7 per nm² at 2.24–2.86 Å, Ni–Si 2.0 per nm² at 2.57 Å, Y–Co 21.5 per nm² at 2.62–3.21 Å, Y–Si 11.7 per nm² at 2.80–3.29 Å", "structure": {"cell_A": [[0.0, 6.982, 0.0], [-7.319, 0.0, 0.0], [0.0, 0.0, 38.4]], "symbols": "Co Si Si Co Co Co Co Si Si Co Co Co Co Si Si Co Co Co Co Si Si Co Co Co Co Si Si Co Co Co Co Si Si Co Co Co Co Si Si Co Co Co Co Si Si Co Co Co Co Si Si Co Co Co Co Si Si Co Co Co Ni Ni Y Ni Ni Y Ni Ni Y Ni Ni Y Ni Ni Y Ni Ni Y Ni Ni Y Ni Ni Y Ni Ni Y Ni Ni Y Ni Ni Y Ni Ni Y Ni Ni Y Ni Ni Y", "substrate_atoms": 60, "positions_from_the_learned_potential_A": [[-2.75, 0.48, 7.57], [-2.74, 2.72, 7.7], [-0.92, 6.29, 8.16], [-0.91, 3.94, 8.31], [-0.92, 1.61, 8.81], [-2.75, 5.4, 9.16], [-2.74, 3.04, 9.92], [-2.74, 0.7, 9.92], [-0.91, 4.23, 10.52], [-0.92, 6.54, 10.56], [-0.91, 1.94, 11.23], [-2.74, 5.04, 11.59], [-2.75, 0.45, 12.21], [-2.74, 2.75, 12.36], [-0.91, 6.24, 12.84], [-0.91, 3.94, 12.97], [-0.94, 1.53, 13.61], [-2.74, 5.47, 13.97], [-2.75, 3.05, 14.6], [-2.74, 0.75, 14.77], [-0.92, 4.22, 15.23], [-0.91, 6.53, 15.4], [-1.0, 1.94, 16.03], [-2.76, 5.06, 16.33], [-2.72, 0.4, 17.04], [-2.72, 2.53, 17.85], [-0.87, 6.2, 17.78], [-1.03, 3.88, 17.53], [-0.62, 1.49, 18.5], [-2.81, 4.9, 18.72], [-6.41, 0.48, 7.57], [-6.4, 2.72, 7.7], [-4.58, 6.29, 8.16], [-4.57, 3.94, 8.31], [-4.57, 1.61, 8.81], [-6.4, 5.4, 9.16], [-6.4, 3.04, 9.92], [-6.4, 0.7, 9.92], [-4.57, 4.23, 10.52], [-4.58, 6.54, 10.56], [-4.57, 1.94, 11.23], [-6.4, 5.04, 11.59], [-6.4, 0.45, 12.21], [-6.4, 2.75, 12.36], [-4.57, 6.24, 12.84], [-4.57, 3.94, 12.97], [-4.55, 1.53, 13.6], [-6.41, 5.44, 13.99], [-6.4, 3.03, 14.64], [-6.41, 0.71, 14.6], [-4.58, 4.23, 15.24], [-4.57, 6.55, 15.35], [-4.5, 1.96, 15.99], [-6.41, 5.09, 16.44], [-6.4, 0.51, 16.81], [-6.44, 2.77, 17.0], [-4.56, 6.14, 17.61], [-4.51, 3.85, 17.58], [-4.86, 1.6, 18.34], [-6.21, 6.75, 19.0], [-4.0, 6.77, 30.82], [-2.14, 1.57, 30.83], [-6.73, 0.68, 30.51], [-4.0, 1.57, 29.26], [-2.14, 6.77, 29.26], [-4.9, 5.91, 28.47], [-3.97, 3.31, 27.58], [-5.83, 1.54, 27.58], [-3.07, 0.68, 26.71], [-3.99, 5.04, 25.82], [-5.81, 6.79, 25.82], [-4.91, 2.41, 24.95], [-4.01, 6.8, 24.07], [-2.17, 1.57, 24.06], [-6.76, 0.7, 23.17], [-4.0, 1.55, 22.26], [-2.16, 6.8, 22.43], [-4.93, 5.84, 21.45], [-3.91, 3.22, 20.21], [-5.84, 1.52, 20.55], [-2.94, 0.4, 19.75], [-0.34, 3.28, 30.82], [-5.79, 5.06, 30.83], [-3.07, 4.17, 30.51], [-0.34, 5.06, 29.26], [-5.8, 3.28, 29.26], [-1.24, 2.42, 28.47], [-0.31, 6.8, 27.58], [-2.17, 5.03, 27.58], [-6.73, 4.17, 26.71], [-0.33, 1.55, 25.82], [-2.16, 3.3, 25.82], [-1.24, 5.9, 24.95], [-0.31, 3.29, 24.05], [-5.79, 5.03, 24.08], [-3.09, 4.11, 23.19], [-0.26, 5.04, 22.38], [-5.81, 3.28, 22.26], [-1.25, 2.47, 21.26], [-0.4, 6.79, 20.72], [-2.08, 5.0, 20.86], [-6.59, 4.18, 19.47]], "relaxed_positions_A": [[-2.75, 0.48, 7.57], [-2.74, 2.72, 7.7], [-0.92, 6.29, 8.16], [-0.91, 3.94, 8.31], [-0.92, 1.61, 8.81], [-2.75, 5.4, 9.16], [-2.74, 3.04, 9.92], [-2.74, 0.7, 9.92], [-0.91, 4.23, 10.52], [-0.92, 6.54, 10.56], [-0.91, 1.94, 11.23], [-2.74, 5.04, 11.59], [-2.75, 0.45, 12.21], [-2.74, 2.75, 12.36], [-0.91, 6.24, 12.84], [-0.91, 3.94, 12.97], [-0.94, 1.52, 13.62], [-2.74, 5.47, 14.0], [-2.75, 3.05, 14.59], [-2.74, 0.75, 14.8], [-0.92, 4.21, 15.24], [-0.9, 6.52, 15.41], [-0.98, 1.94, 16.03], [-2.76, 5.09, 16.35], [-2.73, 0.43, 17.08], [-2.68, 2.54, 18.07], [-0.89, 6.2, 17.79], [-1.03, 3.89, 17.53], [-0.62, 1.49, 18.48], [-2.8, 4.89, 18.76], [-6.41, 0.48, 7.57], [-6.4, 2.72, 7.7], [-4.58, 6.29, 8.16], [-4.57, 3.94, 8.31], [-4.57, 1.61, 8.81], [-6.4, 5.4, 9.16], [-6.4, 3.04, 9.92], [-6.4, 0.7, 9.92], [-4.57, 4.23, 10.52], [-4.58, 6.54, 10.56], [-4.57, 1.94, 11.23], [-6.4, 5.04, 11.59], [-6.4, 0.45, 12.21], [-6.4, 2.75, 12.36], [-4.57, 6.24, 12.84], [-4.57, 3.94, 12.97], [-4.54, 1.52, 13.6], [-6.41, 5.41, 14.02], [-6.4, 3.01, 14.65], [-6.41, 0.7, 14.6], [-4.57, 4.22, 15.25], [-4.58, 6.54, 15.35], [-4.52, 1.95, 15.99], [-6.4, 5.11, 16.49], [-6.41, 0.52, 16.81], [-6.43, 2.78, 17.04], [-4.56, 6.12, 17.65], [-4.47, 3.82, 17.56], [-4.84, 1.58, 18.34], [-6.21, 6.78, 19.02], [-4.0, 6.76, 30.88], [-2.14, 1.56, 30.89], [-6.73, 0.67, 30.57], [-4.0, 1.57, 29.33], [-2.14, 6.76, 29.33], [-4.9, 5.91, 28.53], [-3.97, 3.3, 27.64], [-5.83, 1.53, 27.64], [-3.07, 0.67, 26.77], [-3.99, 5.04, 25.88], [-5.82, 6.78, 25.88], [-4.9, 2.41, 25.02], [-4.01, 6.79, 24.12], [-2.17, 1.57, 24.11], [-6.77, 0.73, 23.21], [-3.99, 1.54, 22.3], [-2.15, 6.8, 22.49], [-4.94, 5.83, 21.52], [-3.91, 3.17, 20.25], [-5.82, 1.51, 20.58], [-2.96, 0.35, 19.81], [-0.34, 3.27, 30.88], [-5.8, 5.06, 30.89], [-3.07, 4.16, 30.57], [-0.34, 5.06, 29.33], [-5.8, 3.27, 29.33], [-1.24, 2.42, 28.53], [-0.31, 6.79, 27.64], [-2.17, 5.02, 27.64], [-6.73, 4.16, 26.77], [-0.33, 1.54, 25.88], [-2.16, 3.29, 25.88], [-1.25, 5.89, 25.01], [-0.31, 3.28, 24.1], [-5.78, 5.02, 24.13], [-3.06, 4.08, 23.2], [-0.27, 5.02, 22.43], [-5.81, 3.27, 22.3], [-1.22, 2.48, 21.21], [-0.37, 6.77, 20.76], [-2.07, 5.0, 20.88], [-6.54, 4.21, 19.45]], "largest_force_eV_per_A": 0.044}, "notes_on_the_results": {"warnings": ["The joined cell has rearranged, moving an atom of Co in Co₂Si by 1.4 Å, and another search could end elsewhere.", "Alone, the slab of YNi₂ has rearranged, moving an atom of Y by 3.3 Å. Its bare levels are that slab's, and the work is measured against it.", "Co₂Si relaxed to a volume 6% under that of the measured structure from which it started."]}, "run_times": ["structure search with the learned potential PET-MAD and D3 (102 atoms): 267 s on 16 vCPUs (AMD EPYC).", "r²SCAN+rVV10 relaxation of a slab in our DFT code, 7 runs (42 to 102 atoms): 49 to 236 s each on 16 vCPUs (AMD EPYC, Intel Xeon).", "r²SCAN+rVV10 single point of a slab in our DFT code, 7 runs (42 to 102 atoms): 58 to 325 s each on 16 vCPUs (AMD EPYC)."]}